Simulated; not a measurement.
{"formula": "GaV3O9", "space_group": "C2/c", "property": "Seebeck coefficient against doping and temperature", "of": {"carriers": "holes"}, "method": {"name": "Boltzmann equation at a constant relaxation time, on r²SCAN's bands with spin–orbit coupling", "program": "The DFT code and BoltzTraP2 26.3.1", "known_error": "In our only tests with gaps over 1 eV in r²SCAN, on three oxides and TiCoSb, whose gaps reach 2.2 eV, it fell short of all 14 measured coefficients, typically by a third. Our checks add no k-points between the lines that a note describes, so a value can occasionally be off by several times what they show, above all where many bands cross near an edge, as in a supercell."}, "notes": ["Each mass is that of one parabolic band with as many holes and the same conductivity or Seebeck coefficient.", "The values without an axis are for grains of all orientations side by side. In so low a symmetry the axes are the conductivity's principal ones, which are found anew at each doping and temperature.", "While one sign of carrier conducts, the coefficient depends on how the relaxation time changes with energy, and not on its length. The second set of values has scattering in proportion to the density of states, which in doped crystals missed measurements by more, nearly always falling short, and sometimes had the wrong sign.", "Doping only moves the Fermi level in the static crystal's bands, which is crude at 10²¹ per cm³. Phonon drag and polarons are left out, and whether the crystal can be so doped or so heated isn't calculated.", "The remaining notes are on the crystal's structure and ground state.", "In our tests on thirteen oxides of pentavalent V, the gap in r²SCAN was from 13% narrower than the measured one to 30% wider, and more often wider."], "caution": "Some of these results are doubtful; see the notes after them.", "values": {"net_doping_per_cm3": [1e+18, 1e+19, 1e+20, 1e+21], "seebeck_coefficient_microvolt_per_K": {"300 K": [741, 543, 345, 150], "600 K": [793, 595, 396, 197], "900 K": [826, 628, 429, 231]}, "seebeck_coefficient_with_scattering_by_density_of_states_microvolt_per_K": {"300 K": [695, 496, 302, 133], "600 K": [778, 580, 382, 188], "900 K": [812, 614, 416, 218]}, "seebeck_coefficient_by_axis_microvolt_per_K": {"best conducting": {"300 K": [754, 555, 357, 159], "600 K": [794, 595, 397, 195], "900 K": [818, 620, 421, 221]}, "second": {"300 K": [691, 493, 296, 107], "600 K": [779, 581, 384, 194], "900 K": [841, 643, 445, 253]}, "third": {"300 K": [727, 528, 330, 132], "600 K": [806, 608, 410, 218], "900 K": [868, 670, 472, 279]}}, "conductivity_over_relaxation_time_1e18_per_ohm_m_s": {"300 K": [0.0039, 0.039, 0.38, 3.4], "600 K": [0.0027, 0.027, 0.27, 2.5], "900 K": [0.0021, 0.021, 0.21, 2.0]}, "conductivity_over_relaxation_time_by_axis_1e18_per_ohm_m_s": {"best conducting": {"300 K": [0.0086, 0.086, 0.86, 8.0], "600 K": [0.0064, 0.064, 0.63, 5.9], "900 K": [0.0049, 0.049, 0.48, 4.5]}, "second": {"300 K": [0.0019, 0.019, 0.18, 1.2], "600 K": [0.001, 0.01, 0.098, 0.84], "900 K": [0.00078, 0.0078, 0.077, 0.72]}, "third": {"300 K": [0.0011, 0.011, 0.1, 0.87], "600 K": [0.00072, 0.0072, 0.071, 0.65], "900 K": [0.00064, 0.0064, 0.063, 0.61]}}, "fermi_level_below_the_valence_band_top_eV": {"300 K": [-0.16, -0.1, -0.04, 0.03], "600 K": [-0.38, -0.26, -0.14, -0.01], "900 K": [-0.62, -0.44, -0.26, -0.07]}, "conductivity_mass_in_electron_masses": {"300 K": [7.3, 7.3, 7.4, 8.4], "600 K": [10, 10, 11, 11], "900 K": [13, 13, 14, 14]}, "seebeck_mass_in_electron_masses": {"300 K": [6.8, 6.8, 6.8, 6.1], "600 K": [5.1, 5.1, 5.0, 4.7], "900 K": [4.4, 4.4, 4.4, 4.2]}, "highest_power_factor_over_relaxation_time_1e10_W_per_m_K2_s": {"300 K": 8.0, "600 K": 9.6, "900 K": 10}, "doping_at_that_power_factor_per_cm3": {"300 K": 7e+20, "600 K": 1e+21, "900 K": 1e+21}, "seebeck_coefficient_at_that_power_factor_microvolt_per_K": {"300 K": 186, "600 K": 197, "900 K": 231}, "gap_of_these_bands_eV": 2.8}, "structure": {"cell": {"a": 13.937, "b": 6.938, "c": 9.948, "beta": 125.86}, "sites": [["Ga", "4c", 0.25, 0.25, 0], ["V", "4e", 0, 0.4815, 0.25], ["V", "8f", 0.1228, 0.1033, 0.1814], ["O", "4a", 0, 0, 0], ["O", "8f", 0.0732, 0.3318, 0.1949], ["O", "8f", 0.1007, 0.3823, 0.9082], ["O", "8f", 0.1645, 0.0321, 0.8443], ["O", "8f", 0.2334, 0.1286, 0.1637]], "relaxed_in": "r²SCAN", "starting_structure": "a calculated one from the Alexandria database"}, "ground_state": {"method": "r²SCAN", "program": "dft", "energy_above_hull_meV_per_atom": 5, "magnetic_order": "none"}, "notes_on_the_results": {"notes": ["The holes are so heavy that they may hop rather than move in bands, which the calculation assumes.", "The bands have a gap of 2.80 eV, against a gap of 2.81 eV without spin–orbit coupling.", "Within 0.3 eV of their top, the valence bands have maxima at Γ (one valley), at the zone-boundary point k = (1, 0, 0) (one valley, 0.03 eV lower), at Γ (one valley, 0.14 eV lower) and at the zone-boundary point k = (0, 0, 0.5) (one valley, 0.28 eV lower). Here k is in the reciprocal axes of the conventional cell. Valleys with a barrier of under 15 meV between them count as one. Where two bands cross, the interpolation can make the crossing look like a valley.", "The sums count the calculated bands' states within 1.2 eV of the band edges, with BoltzTraP2's limit on the Fermi function's argument (fd._FD_XMAX) set to 60. For the second set, our script finds the mean squared velocity at each energy in bins of 0.005 meV, on up to eight randomly shifted k-meshes.", "BoltzTraP2 interpolated the bands from 426 k-points that symmetry leaves distinct, and misses further points near the edges by about 1 meV. The crystal's lattice planes lie up to 8.1 Å apart, so each k-point near a band edge was put on a line of 16 across the zone, at right angles to those planes. As a check, the sums were repeated with lines of half as many, and with a Fourier series that is smoother from one line to the next, each time with other random shifts. That changes the given tables of Seebeck coefficients and conductivities by 3% or less, with a coefficient's size taken as at least 86 μV/K and at most 500.", "The highest power factor is sought among the dopings of 10¹⁷ to 10²¹ per cm³ that give the coefficient the carriers' own sign, and leave the Fermi level within 0.5 eV of the gap. At 600 and 900 K it is still rising at one of those limits."]}, "run_times": {"this_property": ["r²SCAN+SOC single point with band energies, 2 runs (26 atoms, 30 k-points): 34 s (bands at 35 k-points) and 81 s (bands at 112 k-points) on 16 vCPUs (AMD EPYC).", "r²SCAN+SOC single point with band energies, 2 runs (26 atoms, 30 k-points): 3.2 min (bands at 161 k-points) and 3.8 min (bands at 160 k-points) on 16 vCPUs (Intel Xeon).", "BoltzTraP2, band interpolation and Boltzmann transport, 3 runs (26 atoms, 24 bands): from 27 s (218 irreducible k-points) to 29 s (426 irreducible k-points) on 4 vCPUs (AMD EPYC), summing to 83 s.", "BoltzTraP2, band interpolation and search for valleys (26 atoms, 24 bands, 111 irreducible k-points): 3 s on 4 vCPUs (AMD EPYC).", "Together these used 2.5 vCPU-hours."]}}